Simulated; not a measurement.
{"formula": "YAu5", "space_group": "P-62m", "property": "Mössbauer parameters", "of": {"nucleus": "197Au"}, "method": {"name": "r²SCAN", "program": "dft", "known_error": "Those of linear gold(I) were 11 to 38% too small, and those of square-planar gold(III) up to 1.9 mm/s off, most of all where the measured one is near zero."}, "notes": ["Spin–orbit coupling is left out, which can move the gradients at and beside Au. In our tests it moved some heavy elements' by next to nothing, and Bi's in Bi₂Se₃ by over half.", "The line was fitted to shifts from −1.47 to +2.45 mm/s, so one outside that range may be further off."], "structure": {"cell": {"a": 5.146, "c": 4.99}, "sites": [["Y", "1a", 0, 0, 0], ["Au", "2c", "1/3", "2/3", 0], ["Au", "3g", 0.3361, 0, 0.5]], "relaxed_in": "r²SCAN", "starting_structure": "a calculated one from the Alexandria database"}, "values": {"sites": {"Au1": {"isomer_shift_mm_per_s": null, "quadrupole_splitting_mm_per_s": -1.23, "Vzz_1e21_V_per_m2": -11.6, "asymmetry": 0, "Vzz_axis": "along c"}, "Au2": {"isomer_shift_mm_per_s": null, "quadrupole_splitting_mm_per_s": 1.13, "Vzz_1e21_V_per_m2": 10.6, "asymmetry": 0.02, "Vzz_axis": "along c"}}}, "ground_state": {"method": "r²SCAN", "program": "dft", "energy_above_hull_meV_per_atom": 71, "magnetic_order": "none"}, "notes_on_the_results": {"notes": ["The parameters are for atoms at rest. Velocities are for the γ ray of 77.3 keV. The splitting has the sign of eQVzz, for the ground level's tabulated quadrupole moment Q of +547 mb (Stone, IAEA, INDC(NDS)-0833, 2021). A site's number counts its element's sites in the structure's order.", "At Au1 the isomer shift comes out as +3.46 mm/s.", "At Au2 the isomer shift comes out as +0.55 mm/s.", "By Löwdin's projections in the DFT code, Au1's d orbitals hold 9.70 electrons, and dxy + dx²−y² − (dxz + dyz)/2 − dz² is −0.04, with z along the axis of Vzz; Au2's d orbitals hold 9.73 electrons, and dxy + dx²−y² − (dxz + dyz)/2 − dz² is +0.04, with z along the axis of Vzz. These counts move charge from anions to cations, so they compare only between sites with like neighbours, and to about 0.03 electron. A positive imbalance makes Vzz more positive, but uneven p orbitals, which aren't counted, often outweigh it.", "The isomer shift is against a source in Pt, from the density at the nucleus by a straight line that is fitted to the measured shifts of 12 sites. It misses those by nearly a fifth of their range, so the shift isn't given as a value."]}, "run_times": {"this_property": ["r²SCAN single point with electric field gradients (6 atoms, 4,352 k-points): 1.7 min on 4 vCPUs (Intel Xeon).", "r²SCAN single point with electric field gradients on a coarser k-mesh as a check (6 atoms, 1,911 k-points): 22 s on 4 vCPUs (Intel Xeon).", "r²SCAN single point (6 atoms, 10×10×10 k-mesh): 31 s on 4 vCPUs (Intel Xeon).", "Together these used 10 vCPU-minutes."]}}